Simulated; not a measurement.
{"material": "amorphous Hf₀.₉Zn₀.₁O₁.₃₈N₀.₃₅ on GaN", "family": "amorphous insulators on GaN and silicon carbide", "design": {"channel": "GaN", "host": "Hf", "guest": "Zn", "share": 0.1, "nitrogen": 0.2}, "what": "one cell of amorphous Hf₀.₉Zn₀.₁O₁.₃₈N₀.₃₅", "formula": "Hf36Zn4N14O55", "method": "Quenched from the melt with the learned potential PET-MAD, which also gave the vibrations, and relaxed with its cell in r²SCAN (our DFT code). The gap with vibrations is from one snapshot, so its difference from the gap at rest is noisy. A gap is at Γ. It passes over one filled level for every 20 anions, and up to as many empty ones that are spread over fewer than ten atoms. The optical permittivity is from r²SCAN in VASP.", "check_against_measurements": {"summary": "Barriers for holes were compared with 18 photoemission values from three groups, mostly of simple oxides on GaN. A change of insulator within one group's values was 0.63 eV off, against 1.03 eV for predicting no change, but among the metal oxides alone it was hardly better than predicting no change. Barriers for electrons failed the same check (1.6 eV off, no better than no change), and oxynitrides, the interface's own dipole and the other properties are unchecked.", "properties": {"barrier for holes": {"bar": "missed, with an error in a change of 0.63 eV, where 0.5 was allowed and predicting no change gives 1.03", "least_change_taken_as_resolved": "0.65 eV"}}, "failed": {"barrier for electrons": "an error in a change of 1.63 eV, against a bar of 0.50 and 1.60 for predicting no change"}}, "known_limit": "Against 12 measured cases on GaN and SiC, ten of this method's conduction edges were within about 0.8 eV, as often high as low. MgO's was about 3 eV too low, and that of an oxide of Al and Ti 1.5 eV too high. So a change in the barrier for electrons between insulators was no better than predicting none.", "caveats": ["By our own rule, a cell is partly crystallised if its cations' strongest Bragg peak is over half a perfect crystal's. Glassy ones have 0.15 to 0.4 of it, and some lie between.", "The hybrid's gaps of these glasses can miss those of real films by about 2 eV either way. Silica's is 9.9 eV against a measured 8.9 (Afanas'ev and Stesmans, 2000), and MgO's barriers on GaN are 2.3 eV for holes and 0.1 for electrons, against a measured 1.2 and 2.8 (Supardan and colleagues, 2019)."], "quench_ps": 13.8, "partly_crystallised": false, "density_g_cm3": 8.94, "optical_permittivity_zz": 4.609, "gap_ev": {"r2scan": 3.651, "hse06": 4.542, "dielectric_dependent_pbe0": 5.008, "dielectric_dependent_pbe0_with_vibrations": 4.868}, "cations": {"Hf": {"anions_around": 6.222, "median_bond_angstrom": 2.125}, "Zn": {"anions_around": 3.75, "median_bond_angstrom": 1.965}}, "largest_force_left_ev_angstrom": 0.022, "structure_from_learned_potential": {"lattice_angstrom": [[11.264, 0.0, 0.0], [0.0, 11.264, 0.0], [0.0, 0.0, 11.264]], "sites_fractional": [["Hf", 0.7631, 0.445, 0.4918], ["O", 0.2116, 0.1671, 0.0087], ["N", 0.8723, 0.1367, 0.8931], ["Hf", 0.998, 0.4453, 0.7961], ["Hf", 0.0657, 0.8938, 0.1329], ["Hf", 0.0219, 0.7831, 0.5686], ["O", 0.0884, 0.8182, 0.3048], ["Hf", 0.4113, 0.476, 0.4833], ["Hf", 0.07, 0.1023, 0.8746], ["O", 0.0776, 0.0412, 0.2824], ["Hf", 0.9208, 0.9631, 0.3641], ["N", 0.2453, 0.9458, 0.1421], ["O", 0.9349, 0.8773, 0.9673], ["Hf", 0.7046, 0.7302, 0.4119], ["Hf", 0.0672, 0.1553, 0.5505], ["Hf", 0.0781, 0.4483, 0.5264], ["Hf", 0.218, 0.3322, 0.9296], ["O", 0.1937, 0.3798, 0.1122], ["Hf", 0.6035, 0.8587, 0.103], ["O", 0.6691, 0.7115, 0.0069], ["O", 0.8864, 0.9251, 0.193], ["O", 0.9885, 0.0864, 0.6999], ["O", 0.9979, 0.3042, 0.6418], ["Hf", 0.2162, 0.9427, 0.3766], ["O", 0.7429, 0.3556, 0.3262], ["O", 0.6536, 0.6699, 0.7784], ["Hf", 0.0385, 0.7783, 0.8694], ["O", 0.1402, 0.492, 0.6858], ["O", 0.8113, 0.4625, 0.0924], ["N", 0.4476, 0.7855, 0.0588], ["N", 0.285, 0.5819, 0.1941], ["O", 0.8591, 0.8152, 0.4487], ["O", 0.6761, 0.1234, 0.7187], ["O", 0.545, 0.0013, 0.1993], ["Hf", 0.3806, 0.4007, 0.1699], ["O", 0.0567, 0.9432, 0.499], ["O", 0.6717, 0.9783, 0.9723], ["N", 0.0387, 0.5791, 0.2166], ["O", 0.5811, 0.4101, 0.493], ["Hf", 0.1514, 0.5703, 0.078], ["O", 0.4745, 0.2006, 0.7755], ["O", 0.0468, 0.6384, 0.4764], ["N", 0.1373, 0.7517, 0.0228], ["Zn", 0.236, 0.8861, 0.7105], ["Hf", 0.418, 0.7579, 0.506], ["O", 0.51, 0.8885, 0.796], ["N", 0.6255, 0.747, 0.2403], ["Zn", 0.6225, 0.226, 0.1164], ["O", 0.9004, 0.5071, 0.6375], ["Hf", 0.8429, 0.3032, 0.9858], ["O", 0.1614, 0.2953, 0.474], ["O", 0.7453, 0.0428, 0.3583], ["Hf", 0.2939, 0.8713, 0.9797], ["O", 0.9401, 0.6105, 0.8498], ["O", 0.9335, 0.4255, 0.4213], ["Hf", 0.5777, 0.2572, 0.6159], ["N", 0.5692, 0.8511, 0.4722], ["O", 0.2303, 0.0868, 0.5043], ["O", 0.2325, 0.5261, 0.45], ["O", 0.9043, 0.793, 0.7006], ["N", 0.5223, 0.5212, 0.1589], ["O", 0.3328, 0.4038, 0.7925], ["Hf", 0.379, 0.0766, 0.1501], ["O", 0.7769, 0.5826, 0.308], ["O", 0.5878, 0.4066, 0.7192], ["O", 0.8308, 0.3604, 0.8129], ["O", 0.1816, 0.2119, 0.7838], ["O", 0.3147, 0.7766, 0.3479], ["Hf", 0.2845, 0.5792, 0.7636], ["Hf", 0.8378, 0.0253, 0.0286], ["Hf", 0.5687, 0.0055, 0.3806], ["Hf", 0.5087, 0.3788, 0.8757], ["N", 0.4061, 0.611, 0.6242], ["O", 0.4744, 0.6218, 0.3944], ["Hf", 0.1119, 0.1979, 0.1564], ["Hf", 0.5548, 0.0432, 0.847], ["O", 0.3317, 0.7351, 0.8476], ["Hf", 0.4374, 0.6762, 0.2187], ["O", 0.9682, 0.2921, 0.2207], ["Hf", 0.5191, 0.7211, 0.8861], ["O", 0.2614, 0.1904, 0.2485], ["O", 0.473, 0.5518, 0.8913], ["O", 0.7548, 0.2854, 0.5765], ["Hf", 0.6822, 0.5912, 0.1405], ["Zn", 0.3189, 0.2489, 0.7056], ["O", 0.3872, 0.3363, 0.0014], ["Hf", 0.9095, 0.4687, 0.2473], ["O", 0.4758, 0.2329, 0.1847], ["N", 0.7114, 0.6143, 0.5518], ["O", 0.5189, 0.1498, 0.4751], ["O", 0.1668, 0.5169, 0.9044], ["O", 0.2773, 0.8603, 0.5506], ["O", 0.3896, 0.3071, 0.5672], ["O", 0.3791, 0.0275, 0.3431], ["Hf", 0.8241, 0.2025, 0.3003], ["O", 0.3746, 0.3689, 0.3449], ["O", 0.1323, 0.7319, 0.7069], ["O", 0.6459, 0.3047, 0.963], ["Hf", 0.8111, 0.6452, 0.7136], ["Hf", 0.8443, 0.2015, 0.7223], ["Hf", 0.1661, 0.6487, 0.3324], ["N", 0.1616, 0.9384, 0.8524], ["N", 0.7825, 0.1744, 0.1269], ["O", 0.4216, 0.0289, 0.9781], ["Zn", 0.5733, 0.5696, 0.6558], ["O", 0.9332, 0.1379, 0.4354], ["N", 0.0245, 0.3256, 0.9425], ["O", 0.0245, 0.0648, 0.0589], ["Hf", 0.3374, 0.204, 0.4179]]}, "structure_after_r2scan": {"lattice_angstrom": [[11.318, 0.014, -0.129], [0.014, 11.152, 0.289], [-0.129, 0.289, 11.433]], "sites_fractional": [["Hf", 0.7422, 0.4382, 0.4686], ["O", 0.2376, 0.1686, 0.0339], ["N", 0.8735, 0.1624, 0.8948], ["Hf", 0.0236, 0.4626, 0.802], ["Hf", 0.0732, 0.8976, 0.1276], ["Hf", 0.9924, 0.7515, 0.5745], ["O", 0.0856, 0.8202, 0.2954], ["Hf", 0.4024, 0.4705, 0.4832], ["Hf", 0.0606, 0.0866, 0.867], ["O", 0.0809, 0.0425, 0.2815], ["Hf", 0.9262, 0.9501, 0.359], ["N", 0.2483, 0.9398, 0.1331], ["O", 0.947, 0.914, 0.9416], ["Hf", 0.6953, 0.7218, 0.4116], ["Hf", 0.0587, 0.1638, 0.5498], ["Hf", 0.0745, 0.4578, 0.5304], ["Hf", 0.2262, 0.3249, 0.939], ["O", 0.2, 0.3807, 0.1146], ["Hf", 0.593, 0.8639, 0.0978], ["O", 0.6655, 0.7163, 0.0059], ["O", 0.8916, 0.9315, 0.1845], ["O", 0.977, 0.0929, 0.7009], ["O", 0.995, 0.3151, 0.6464], ["Hf", 0.2109, 0.935, 0.39], ["O", 0.736, 0.34, 0.3162], ["O", 0.6478, 0.652, 0.7834], ["Hf", 0.0323, 0.787, 0.8613], ["O", 0.1608, 0.4884, 0.6838], ["O", 0.8126, 0.4698, 0.0993], ["N", 0.4444, 0.7759, 0.051], ["N", 0.2811, 0.5834, 0.1901], ["O", 0.8494, 0.8051, 0.44], ["O", 0.6784, 0.1324, 0.7286], ["O", 0.533, 0.9893, 0.2046], ["Hf", 0.3824, 0.3954, 0.1747], ["O", 0.0521, 0.909, 0.4954], ["O", 0.6788, 0.9879, 0.9817], ["N", 0.0381, 0.5781, 0.212], ["O", 0.5694, 0.3973, 0.4856], ["Hf", 0.1463, 0.5659, 0.0752], ["O", 0.472, 0.1972, 0.7811], ["O", 0.0508, 0.6385, 0.4615], ["N", 0.1325, 0.7553, 0.0172], ["Zn", 0.2426, 0.8714, 0.7091], ["Hf", 0.4181, 0.7536, 0.5003], ["O", 0.5282, 0.8885, 0.8015], ["N", 0.6246, 0.7454, 0.2344], ["Zn", 0.6274, 0.2429, 0.1162], ["O", 0.9483, 0.556, 0.6418], ["Hf", 0.8486, 0.326, 0.9814], ["O", 0.1507, 0.3002, 0.4786], ["O", 0.7433, 0.0381, 0.3501], ["Hf", 0.2917, 0.8664, 0.9778], ["O", 0.9508, 0.6119, 0.8681], ["O", 0.9236, 0.4265, 0.431], ["Hf", 0.5729, 0.252, 0.6174], ["N", 0.5702, 0.8461, 0.466], ["O", 0.2127, 0.0836, 0.505], ["O", 0.2311, 0.5227, 0.4436], ["O", 0.8812, 0.7788, 0.7095], ["N", 0.5203, 0.521, 0.1617], ["O", 0.3321, 0.3891, 0.7968], ["Hf", 0.3716, 0.0791, 0.1468], ["O", 0.7672, 0.5713, 0.3132], ["O", 0.5811, 0.4012, 0.7138], ["O", 0.8405, 0.4013, 0.8061], ["O", 0.1769, 0.2078, 0.8021], ["O", 0.3085, 0.7729, 0.3502], ["Hf", 0.3006, 0.5743, 0.7671], ["Hf", 0.8417, 0.0411, 0.0305], ["Hf", 0.5659, 0.0068, 0.3791], ["Hf", 0.5067, 0.3753, 0.8695], ["N", 0.4061, 0.6041, 0.6175], ["O", 0.4771, 0.6176, 0.3935], ["Hf", 0.1122, 0.2025, 0.1631], ["Hf", 0.5613, 0.0455, 0.8514], ["O", 0.3364, 0.7447, 0.8307], ["Hf", 0.4342, 0.6719, 0.2161], ["O", 0.9754, 0.2945, 0.2345], ["Hf", 0.5216, 0.7199, 0.8833], ["O", 0.2625, 0.1928, 0.2543], ["O", 0.4574, 0.5515, 0.873], ["O", 0.7508, 0.2885, 0.5761], ["Hf", 0.6797, 0.5924, 0.1436], ["Zn", 0.3096, 0.242, 0.7115], ["O", 0.3959, 0.3467, 0.0069], ["Hf", 0.9104, 0.4668, 0.2542], ["O", 0.4824, 0.2289, 0.1885], ["N", 0.719, 0.5987, 0.5562], ["O", 0.5146, 0.1411, 0.4816], ["O", 0.1818, 0.5215, 0.9026], ["O", 0.2919, 0.8637, 0.5518], ["O", 0.3817, 0.2971, 0.572], ["O", 0.3713, 0.0243, 0.35], ["Hf", 0.8248, 0.1995, 0.2959], ["O", 0.3729, 0.3623, 0.3485], ["O", 0.1167, 0.7405, 0.7056], ["O", 0.6517, 0.3232, 0.9611], ["Hf", 0.8093, 0.6179, 0.732], ["Hf", 0.8454, 0.2234, 0.7244], ["Hf", 0.1637, 0.649, 0.3244], ["N", 0.1664, 0.938, 0.8425], ["N", 0.7911, 0.1878, 0.1214], ["O", 0.4335, 0.023, 0.9832], ["Zn", 0.5746, 0.5707, 0.6485], ["O", 0.9355, 0.1238, 0.4331], ["N", 0.032, 0.3433, 0.9548], ["O", 0.0337, 0.0765, 0.0563], ["Hf", 0.3346, 0.1957, 0.4236]]}, "run_times": ["r²SCAN and HSE06 on the channel's crystal in our DFT code (4 atoms): 11 s on 16 vCPUs (Intel Xeon).", "melt, quench and vibrations of the glass with PET-MAD, 6 runs (109 atoms): 1,835 to 1,954 s each on 4 vCPUs (AMD EPYC).", "r²SCAN relaxation of the glass in our DFT code, 6 runs (109 atoms): 480 to 856 s each on 16 vCPUs (Intel Xeon).", "levels of the glass in our DFT code, once with HSE06 and twice with dielectric-dependent PBE0, 6 runs (109 atoms): 718 to 1,868 s each on 16 vCPUs (Intel Xeon).", "melt and quench of the insulator on the channel with PET-MAD, 10 runs (285 atoms): 658 to 2,030 s each on 16 vCPUs (AMD EPYC, Intel Xeon).", "r²SCAN relaxation of the stack in our DFT code, 10 runs (375 atoms): 601 to 1,968 s each on 16 vCPUs (Intel Xeon)."]}